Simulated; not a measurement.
{"formula": "SrAuAl4Ge2", "space_group": "R-3m", "property": "electric field gradients and quadrupole couplings", "method": {"name": "r²SCAN", "program": "dft", "known_error": "These runs use's own PAW data, which differ from the ground state's."}, "notes": ["The gradients are for atoms at rest. Vzz is the tensor's principal value of largest size. A coupling is the size of eQVzz/h, for the isotope's tabulated quadrupole moment Q (Stone, IAEA, INDC(NDS)-0833, 2021). A site's number counts its element's sites in the structure's order.", "Spin–orbit coupling is left out, which can move the gradients at and beside Au. In our tests it moved some heavy elements' by next to nothing, and Bi's in Bi₂Se₃ by over half."], "caution": "Some of these results are doubtful; see the notes after them.", "values": {"sites": {"Sr": {"Vzz_1e21_V_per_m2": -0.54, "asymmetry": 0.0, "isotope": "87Sr", "quadrupole_coupling_size_MHz": 4.0, "highest_NQR_line_MHz": 0.666}, "Au": {"Vzz_1e21_V_per_m2": -7.92, "asymmetry": 0.0, "Vzz_axis": "along c (towards a neighbouring Al)", "isotope": "197Au", "quadrupole_coupling_size_MHz": 105, "highest_NQR_line_MHz": 52.3}, "Al1": {"Vzz_1e21_V_per_m2": 0.49, "asymmetry": 0.0, "isotope": "27Al", "quadrupole_coupling_size_MHz": 1.73, "highest_NQR_line_MHz": 0.519}, "Al2": {"Vzz_1e21_V_per_m2": -0.95, "asymmetry": 0.0, "isotope": "27Al", "quadrupole_coupling_size_MHz": 3.36, "highest_NQR_line_MHz": 1.01}, "Ge": {"Vzz_1e21_V_per_m2": -2.74, "asymmetry": 0.0, "isotope": "73Ge", "quadrupole_coupling_size_MHz": 13.0, "highest_NQR_line_MHz": 2.17}}}, "structure": {"cell": {"a": 4.213, "c": 33.104}, "sites": [["Sr", "3a", 0, 0, 0], ["Au", "3b", 0, 0, 0.5], ["Al", "6c", 0, 0, 0.1934], ["Al", "6c", 0, 0, 0.4209], ["Ge", "6c", 0, 0, 0.2714]], "relaxed_in": "r²SCAN", "starting_structure": "a calculated one, made by putting other elements into a structure from the Materials Project or the Crystallography Open Database and relaxing it with the learned potential PET-OMat"}, "ground_state": {"method": "r²SCAN", "program": "dft", "energy_above_hull_meV_per_atom": 0, "magnetic_order": "none"}, "notes_on_the_results": {"notes": ["By Löwdin's projections in the DFT code, Au's d orbitals hold 9.48 electrons, and dxy + dx²−y² − (dxz + dyz)/2 − dz² is +0.01, with z along the axis of Vzz. These counts move charge from anions to cations, so they compare only between sites with like neighbours, and to about 0.03 electron. A positive imbalance makes Vzz more positive, but uneven p orbitals, which aren't counted, often outweigh it.", "The gradient at Au is less sure than the known error says. Those of linear gold(I) were 11 to 38% too small, and those of square-planar gold(III) up to 1.9 mm/s off, most of all where the measured one is near zero.", "At Sr, Al1, Al2 and Ge, a coarser mesh of k-points may change the gradient by up to a quarter, or by 0.04 × 10²¹ V/m² where it is small."]}, "run_times": {"this_property": ["r²SCAN single point with electric field gradients (8 atoms, 2,700 k-points): 1.8 min on 4 vCPUs (Intel Xeon).", "r²SCAN single point with electric field gradients on a coarser k-mesh as a check (8 atoms, 1,250 k-points): 45 s on 4 vCPUs (Intel Xeon).", "r²SCAN single point (8 atoms, 675 k-points): 16 s on 4 vCPUs (AMD EPYC).", "Together these used 11 vCPU-minutes."]}}